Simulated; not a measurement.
{"formula": "Ba4As2P", "space_group": "I-42d", "property": "relaxed structure and formation energy", "method": {"name": "r²SCAN+rVV10", "program": "dft"}, "notes": ["A learned potential took the relaxation's first steps, and DFT finished it. No distortion of lower symmetry was looked for, except any that an order of spins or orbitals brings, so the crystal may be unstable against one.", "The hull is built from a list of measured and predicted phases of these elements, in the same method. Most of those were relaxed by a learned potential and then loosely by DFT, which in a few left the potential's cell as it was.", "The states at the Fermi level are averaged over about 0.1 eV.", "The formation energy is relative to bcc Ba, grey As and black P (measured enthalpies usually start from red P or else from white P, which lies higher).", "Our list of phases has no other structure of this formula, so none was compared."], "caution": "Some of these results are doubtful; see the notes after them.", "structure": {"cell": {"a": 9.837, "c": 9.874}, "sites": [["Ba", "16e", 0.07, 0.181, 0.3014], ["As", "8d", 0.376, 0.25, 0.125], ["P", "4a", 0, 0, 0]], "relaxed_in": "r²SCAN+rVV10", "before_relaxation": {"source": "a calculated one from the Alexandria database", "space_group": "I-42d", "cell": {"a": 9.969, "c": 10.037}, "sites": [["Ba", "16e", 0.0673, 0.1844, 0.3043], ["As", "8d", 0.376, 0.25, 0.125], ["P", "4a", 0, 0, 0]]}}, "values": {"formation_energy_eV_per_atom": -1.287, "energy_above_hull_meV_per_atom": 53, "cohesive_energy_eV_per_atom": 3.94, "band_gap_eV": 0.0, "states_at_fermi_level_per_eV_per_atom": 1.06, "unenhanced_sommerfeld_coefficient_mJ_per_K2_per_mol_of_atoms": 2.51, "density_g_per_cm3": 5.08, "volume_Å3_per_atom": 34.13, "magnetic_order": "ferromagnetic", "kind_of_order_is_decided_in_this_method": false, "net_moment_μB_per_formula_unit": 0.58, "dimensions_of_bonding": 3, "is_polar": false, "nearest_neighbours_Å": {"Ba–P": 3.25, "Ba–As": 3.28}, "neighbours": {"Ba": "2 P at 3.25 and 3.54 Å and 4 As at 3.28 to 3.56 Å [BaP₂As₄ octahedron, angles 81 to 108°]", "As": "8 Ba at 3.28 to 3.56 Å", "P": "8 Ba (4 at 3.25 and 4 at 3.54 Å)"}, "shortest_distances_of_other_pairs_Å": {"Ba–Ba": 3.74}, "lowest_mixture_of_other_formulas": [{"formula": "Ba3As2", "space_group": "I-42d", "share_of_atoms": 0.357, "formation_energy_eV_per_atom": -1.353, "structure_is_by_analogy": true}, {"formula": "Ba5As4", "space_group": "Cmce", "share_of_atoms": 0.321, "formation_energy_eV_per_atom": -1.375, "structure_is_by_analogy": true}, {"formula": "Ba5P4", "space_group": "Cmce", "share_of_atoms": 0.321, "formation_energy_eV_per_atom": -1.291, "structure_is_from": "the Materials Project"}], "energy_above_that_mixture_meV_per_atom": 53}, "notes_on_the_results": {"notes": ["Its moments are too faint for the states to be ranked, so the kind of order isn't decided.", "Through its 4 As and 2 P, Ba shares faces with 5 Ba, edges with 6 Ba, and corners with 15 Ba (Ba–P/As–Ba 131 to 162°).", "DFT often gives a metal weak moments that the real one lacks, so this one's may not be real."], "on_the_method": {"known_error": "On compounds with a large volume per atom in our tests, it missed measured formation enthalpies by 0.06 eV per atom and volumes by 1.7% on average. Its competing phases and elements may have used any of our builds. Put on one zero, their energies agreed within 0.13 meV per atom in nine of ten, but about one magnetic run in fifty ended in another state."}}, "run_times": {"relaxation_and_ground_state": ["The learned potential PET-MAD, first guess at the structure, which DFT may not use (14 atoms): 15 s on 4 vCPUs (AMD EPYC).", "r²SCAN+rVV10 single point, 2 runs (14 atoms): 18 s (4×4×4 k-mesh, light settings) and 23 s (3×3×3 k-mesh, spin-polarised) on 4 vCPUs (AMD EPYC).", "r²SCAN+rVV10 single point, 9 runs (spin-polarised): from 8 s (14 atoms, 4×4×4 k-mesh, light settings) to 28 s (28 atoms, 32 k-points, light settings) on 16 vCPUs (AMD EPYC), summing to 2.7 min.", "r²SCAN+rVV10 relaxation (14 atoms, 5×5×5 k-mesh, spin-polarised, 4 steps): 35 s on 16 vCPUs (AMD EPYC).", "r²SCAN+rVV10 single point with band energies, 2 runs (14 atoms, 192 k-points, spin-polarised): 24 s (bands at 3 k-points) and 44 s (bands at 59 k-points) on 16 vCPUs (AMD EPYC).", "Together these used 75 vCPU-minutes."]}}